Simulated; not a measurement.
{"formula": "C9H13ClNO2P", "space_group": "P-1", "property": "band gap", "method": {"name": "HSE06, without phonons or spin–orbit coupling, but for the values that name the coupling", "program": "dft", "known_error": "In our tests on crystals of molecules or rare-gas atoms, HSE06's gap was 2 to 4.6 eV narrower than our G₀W₀'s and 3.8 narrower than one measured band gap, though 0.3 above one edge of absorption."}, "notes": ["HSE06's band edges were sought on its k-mesh, at points where the ground state's bands lie at or near their edges, and where its own levels pointed to a narrower gap. So a place that symmetry doesn't fix is usually taken from those bands, and is only rough.", "Coordinates of k are in the reciprocal axes of the conventional cell."], "values": {"band_gap_eV": 5.22, "gap_type": "indirect, but nearly direct", "valence_top_at": "Γ", "conduction_bottom_at": "near k = (0.19, −0.06, 0.39)", "least_direct_gap_eV": 5.23, "least_direct_gap_at": "near k = (0.17, 0, 0.33)", "band_gap_with_spin_orbit_eV": 5.22}, "structure": {"cell": {"a": 5.991, "b": 6.738, "c": 14.091, "alpha": 99.63, "beta": 97.42, "gamma": 104.73}, "sites": [["C", "2i", 0.0089, 0.2648, 0.1031], ["C", "2i", 0.1398, 0.343, 0.6385], ["C", "2i", 0.2226, 0.5272, 0.6055], ["C", "2i", 0.3015, 0.2575, 0.6833], ["C", "2i", 0.3807, 0.4679, 0.3387], ["C", "2i", 0.3746, 0.805, 0.8459], ["C", "2i", 0.4506, 0.1783, 0.4198], ["C", "2i", 0.4589, 0.6499, 0.3041], ["C", "2i", 0.4619, 0.6234, 0.6155], ["H", "2i", 0.0465, 0.7325, 0.3701], ["H", "2i", 0.0345, 0.4339, 0.1234], ["H", "2i", 0.0721, 0.7891, 0.9745], ["H", "2i", 0.0984, 0.5985, 0.5719], ["H", "2i", 0.1787, 0.2336, 0.1145], ["H", "2i", 0.1934, 0.3928, 0.328], ["H", "2i", 0.346, 0.0528, 0.3588], ["H", "2i", 0.3382, 0.7192, 0.2666], ["H", "2i", 0.3554, 0.638, 0.8224], ["H", "2i", 0.3391, 0.1996, 0.4741], ["H", "2i", 0.4043, 0.8722, 0.547], ["H", "2i", 0.4623, 0.8568, 0.9226], ["H", "2i", 0.4827, 0.8912, 0.8016], ["P", "2i", 0.1161, 0.0605, 0.8118], ["O", "2i", 0.1164, 0.9049, 0.1904], ["O", "2i", 0.2253, 0.0694, 0.7151], ["N", "2i", 0.1414, 0.8382, 0.8348], ["Cl", "2i", 0.3612, 0.2957, 0.9131]], "relaxed_in": "r²SCAN+rVV10", "starting_structure": "a measured one from the Crystallography Open Database"}, "ground_state": {"method": "r²SCAN+rVV10", "program": "dft", "energy_above_hull_meV_per_atom": 168, "band_gap_eV": 4.4, "magnetic_order": "none"}, "notes_on_the_results": {"notes": ["At their nearest, the two edges' k-points lie 0.29 Å⁻¹ apart.", "Spin–orbit coupling doesn't change the gap in r²SCAN on this structure, and so is taken not to change HSE06's."]}, "run_times": {"this_property": ["HSE06 single point with band energies (54 atoms, 12 k-points, bands at 8 k-points): 57 s on 16 vCPUs (Intel Xeon).", "r²SCAN single point, 2 runs (54 atoms): 4 s (24 k-points) and 11 s (84 k-points) on 16 vCPUs (AMD EPYC).", "r²SCAN single point with band energies, 2 runs (54 atoms, 24 k-points): 9 s (bands at 45 k-points) and 13 s (bands at 79 k-points) on 16 vCPUs (AMD EPYC).", "r²SCAN+SOC single point with band energies (54 atoms, 24 k-points, with a search for the band edges over many further k-points): 15 s on 16 vCPUs (AMD EPYC).", "Together these used 29 vCPU-minutes.", "Of these, the runs added for a study of the band edges with spin–orbit coupling (methods run: r²SCAN, r²SCAN+SOC) used 14 vCPU-minutes.", "A calculation may also rest on runs that weren't added for it."]}}